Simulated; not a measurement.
{"formula": "Sr2CuAl", "space_group": "R3m", "property": "one free layer's structure and bands, and the energy to peel it off the crystal", "method": {"name": "r²SCAN+rVV10", "program": "dft", "known_error": "In our tests its exfoliation energies lay within the wide scatter of measurements for three crystals and 35% under the one measurement for a fourth, and of gapless layers only graphene has been compared, whose work function it put 0.3 eV too low."}, "notes": ["Energies are for each Å² that the layer has in the crystal.", "The layer's values leave out spin–orbit coupling.", "The layer was relaxed with about 14 Å of vacuum between its images, keeping its symmetry, and wasn't tested for distortions or unstable vibrations. Its cell is converged to about 0.3% by its stress, with any steps made between relaxations in fixed cells.", "The space group and the ground state are the bulk crystal's, as are the sizes of the errors in the later notes, though their warnings about the method hold for the layer too."], "caution": "Some of these results are doubtful; see the notes after them.", "structure": {"free_layer": {"layer_group_in_its_standard_setting": "p-6m2", "cell": {"a": 4.466, "b": 4.466, "gamma": 120.0}, "columns": ["element", "x", "y", "height_Å"], "atoms": [["Sr", 0.0, 0.0, -1.979], ["Sr", 0.0, 0.0, 1.979], ["Cu", 0.3333, 0.6667, 0.0], ["Al", 0.6667, 0.3333, 0.0]], "relaxed_in": "r²SCAN+rVV10"}, "bulk_crystal": {"cell": {"a": 4.396, "c": 24.184}, "sites": [["Sr", "3a", 0, 0, 0], ["Sr", "3a", 0, 0, 0.174], ["Cu", "3a", 0, 0, 0.4201], ["Al", "3a", 0, 0, 0.7536]], "relaxed_in": "r²SCAN+rVV10", "starting_structure": "a calculated one from the Alexandria database"}}, "values": {"exfoliation_energy_meV_per_Å2": 36.7, "exfoliation_energy_meV_per_atom": 154, "layer_band_gap_eV": 0.0, "layer_work_function_eV": 2.59, "layer_magnetic_order": null, "layer_thickness_between_outermost_nuclei_Å": 3.96, "layer_strain_when_freed_percent": 1.6, "layer_spacing_in_the_crystal_Å": 8.06, "shortest_contact_between_layers_Å": 4.61}, "ground_state": {"method": "r²SCAN+rVV10", "program": "dft", "energy_above_hull_meV_per_atom": 69, "magnetic_order": "ferromagnetic", "kind_of_order_is_decided_in_this_method": false}, "notes_on_the_results": {"notes": ["Those differ slightly, which adds to the error of any difference between the runs, and can by itself fail a check.", "The crystal's moments died in the free layer, and its values are without them. But its runs passed through a lower state on the way, so it may well be magnetic, and no order is given.", "The shortest contact between the crystal's layers is Sr–Sr, which may be partly a chemical bond, unlike those in the van der Waals crystals of our tests.", "The remaining notes are on the crystal's structure and ground state.", "The magnetic order is undecided, since no order with opposed spins was tried. DFT often gives a metal weak moments that the real one lacks, so this one's may not be real."]}, "run_times": {"this_property": ["r²SCAN+rVV10 single point, 2 runs (4 atoms, 1,521 k-points, spin-polarised): 75 s to 1.8 min each on 16 vCPUs (AMD EPYC).", "r²SCAN+rVV10 single point, 4 runs (4 atoms, 169 k-points, cell with vacuum): from 19 s to 81 s (spin-polarised) on 4 vCPUs (AMD EPYC), summing to 4.0 min.", "r²SCAN+rVV10 relaxation in a fixed cell, 3 runs (4 atoms, 169 k-points, cell with vacuum): from 51 s (3 steps) to 75 s (4 steps) on 4 vCPUs (AMD EPYC), summing to 3.2 min.", "r²SCAN+rVV10 single point with band energies (4 atoms, 169 k-points, bands at 90 k-points, cell with vacuum): 35 s on 4 vCPUs (AMD EPYC).", "Together these used 80 vCPU-minutes."]}}